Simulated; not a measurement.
{"formula": "Ba2ZnWO6", "space_group": "Fm-3m", "property": "surface energy and band edges", "of": {"face": "(1 1 1)", "termination": "half a plane of Zn, with BaO3 at 1.22 Å beneath it as cut"}, "method": {"name": "r²SCAN on a slab, with HSE06 for the band edges that are marked so", "program": "dft", "known_error": "In our tests on ten faces, ionisation energies were on average 0.4 eV off in HSE06 and 0.8 in r²SCAN, and up to 1.1 and 1.7 too low (MgO), and seven faces' affinities 0.3 and 0.4 eV off on average, and up to 0.9 and 1.2; the surface energy is untested."}, "notes": ["The band edges are the crystal's own, and leave out the face's states in the gap.", "The cut leaves half of one plane on each side, and a face that ends in a whole plane can have very different values.", "The cut breaks 21.0 Ba–O (2.87 Å) and 10.5 Zn–O (2.14 Å) bonds per nm², for the two new faces together.", "The slab is bare and stoichiometric. A learned potential (PET-OMat) chose its cut and starting positions, from which r²SCAN relaxed it, with its middle held. A reconstruction may have been missed.", "The values leave out spin–orbit coupling.", "The remaining notes are on the crystal's structure and ground state.", "In a wide-gap oxide of Ti, V, Nb, Ta, Mo or W, the gap in r²SCAN is typically 0 to 15% below the measured edge of absorption, by our tests."], "values": {"surface_energy_J_per_m2": 0.96, "ionisation_energy_eV": 4.79, "electron_affinity_eV": 1.36, "ionisation_energy_hse06_eV": 5.49, "electron_affinity_hse06_eV": 0.98, "gap_at_face_eV": 3.25, "filled_surface_states_above_valence_top_eV": 0.17, "tensile_surface_stress_averaged_over_directions_N_per_m": -0.7, "outer_atoms_move_out_from_slab_middle_A": {"Zn": -0.62}}, "structure": {"cell": {"a": 8.126}, "sites": [["Ba", "8c", 0.25, 0.25, 0.25], ["Zn", "4a", 0, 0, 0], ["W", "4b", 0.5, 0.5, 0.5], ["O", "24e", 0.2627, 0, 0]], "relaxed_in": "r²SCAN", "starting_structure": "a calculated one from the Materials Project", "slab": {"atoms": 100, "thickness_A": 23.5, "surface_cell": {"a": 5.75, "b": 9.95, "gamma": 90.0}}}, "ground_state": {"method": "r²SCAN", "program": "dft", "energy_above_hull_meV_per_atom": 0, "magnetic_order": "none"}, "run_times": {"this_property": ["The learned potential PET-OMat, first guess at the structure, which DFT may not use (10 atoms): 10 s on 4 vCPUs (AMD EPYC).", "The learned potential PET-OMat, screening and relaxations of candidate slabs, 3 runs (at most 128 atoms): from 56 s (1 face) to 8.3 min (7 faces) on 16 vCPUs (AMD EPYC), summing to 11 min.", "r²SCAN relaxation in a fixed cell, 8 runs (cell with vacuum): from 11 s (30 atoms, 9 k-points, 5 steps) to 69 s (100 atoms, 6 k-points, 6 steps) on 16 vCPUs, summing to 4.0 min.", "r²SCAN single point, 11 runs: from 8 s (10 atoms, 96 k-points) to 48 s (50 atoms, 16 k-points, cell with vacuum) on 4 vCPUs (AMD EPYC), summing to 5.0 min.", "r²SCAN single point, 5 runs (cell with vacuum): from 16 s (60 atoms, 6 k-points) to 59 s (100 atoms, 12 k-points) on 16 vCPUs (AMD EPYC), summing to 2.3 min.", "r²SCAN single point with band energies, 4 runs (cell with vacuum): from 35 s (50 atoms, 16 k-points, bands at 17 k-points) to 2.0 min (100 atoms, 12 k-points, bands at 18 k-points) on 16 vCPUs (AMD EPYC), summing to 4.1 min.", "r²SCAN single point with band energies (10 atoms, 4×4×4 k-mesh, bands at 1 k-point): 5 s on 4 vCPUs (AMD EPYC).", "HSE06 single point with band energies (10 atoms, 4×4×4 k-mesh, bands at 1 k-point): 14 s on 16 vCPUs (AMD EPYC).", "HSE06 single point, 4 runs (cell with vacuum): from 1.9 min (30 atoms, 9 k-points) to 23 min (60 atoms, 6 k-points) on 16 vCPUs (AMD EPYC), summing to 35 min.", "Together these used 15 vCPU-hours.", "These runs were for 4 cuts of its faces together."]}}